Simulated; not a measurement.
{"formula": "Sr3In2Al2", "space_group": "C2/m", "property": "electric field gradients and quadrupole couplings", "method": {"name": "r²SCAN", "program": "dft", "known_error": "In our tests on 74 crystals, 83 quadrupole couplings of various elements lay typically 10% from the measured ones, and within 25% four times in five, though small ones can be far off."}, "notes": ["The gradients are for atoms at rest. Vzz is the tensor's principal value of largest size. A coupling is the size of eQVzz/h, for the isotope's tabulated quadrupole moment Q (Stone, IAEA, INDC(NDS)-0833, 2021). A site's number counts its element's sites in the structure's order.", "Spin–orbit coupling is left out, which can move the gradients at and beside In. In our tests it moved some heavy elements' by next to nothing, and Bi's in Bi₂Se₃ by over half."], "caution": "Some of these results are doubtful; see the notes after them.", "structure": {"cell": {"a": 12.488, "b": 4.464, "c": 8.992, "beta": 115.06}, "sites": [["Sr", "2a", 0, 0, 0], ["Sr", "4i", 0.1919, 0, 0.6458], ["In", "4i", 0.4784, 0, 0.6637], ["Al", "4i", 0.3021, 0, 0.0642]], "relaxed_in": "r²SCAN", "starting_structure": "a calculated one from the Alexandria database"}, "values": {"sites": {"Sr1": {"Vzz_1e21_V_per_m2": -3.1, "asymmetry": 0.51, "isotope": "87Sr", "quadrupole_coupling_size_MHz": 22.9, "highest_NQR_line_MHz": 3.73}, "Sr2": {"Vzz_1e21_V_per_m2": -2.6, "asymmetry": 0.32, "isotope": "87Sr", "quadrupole_coupling_size_MHz": 19.2, "highest_NQR_line_MHz": 3.17}, "In": {"Vzz_1e21_V_per_m2": -14.7, "asymmetry": 0.75, "isotope": "115In", "quadrupole_coupling_size_MHz": 275, "highest_NQR_line_MHz": 43.6}, "Al": {"Vzz_1e21_V_per_m2": 1.79, "asymmetry": 0.54, "Vzz_axis": "at 82° to its shortest bond (to Al)", "isotope": "27Al", "quadrupole_coupling_size_MHz": 6.36, "highest_NQR_line_MHz": 1.82}}}, "ground_state": {"method": "r²SCAN", "program": "dft", "energy_above_hull_meV_per_atom": 24, "magnetic_order": "none"}, "notes_on_the_results": {"notes": ["By Löwdin's projections, Al's p orbital along the axis of Vzz holds 0.80 electrons, and the two across it 0.78 each on average. These counts move charge from anions to cations, so they compare only between sites with like neighbours, and to about 0.03 electron. In our tests an imbalance of under 0.2 electron followed the gradient poorly.", "At Sr1, Sr2 and In, a coarser mesh of k-points may change the gradient by up to a quarter, or by 0.04 × 10²¹ V/m² where it is small."]}, "run_times": {"this_property": ["r²SCAN single point with electric field gradients, 2 runs (7 atoms): 12 s (864 k-points) and 22 s (1,728 k-points) on 16 vCPUs (AMD EPYC).", "r²SCAN single point (7 atoms, 450 k-points): 12 s on 16 vCPUs (AMD EPYC).", "Together these used 12 vCPU-minutes."]}}